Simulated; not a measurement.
{"formula": "CrO3", "space_group": "P2_1/c", "property": "band gap", "method": {"name": "HSE06, without phonons or spin–orbit coupling, but for the values that name the coupling", "program": "dft", "known_error": "We have no test on chromates, and in our tests on 35 oxides of other early transition metals with wide gaps, HSE06 lay 1.0 eV above the measured edge of absorption on average."}, "notes": ["The chromate ion also absorbs light below this gap, by an excitation within the ion, so the gap is no edge of absorption.", "HSE06's band edges were sought on its k-mesh, at points where the ground state's bands lie at or near their edges, and where its own levels pointed to a narrower gap. So a place that symmetry doesn't fix is usually taken from those bands, and is only rough.", "Coordinates of k are in the reciprocal axes of the conventional cell."], "structure": {"cell": {"a": 6.289, "b": 4.623, "c": 8.257, "beta": 107.9}, "sites": [["Cr", "4e", 0.1735, 0.0146, 0.2927], ["O", "4e", -0.0034, 0.2426, 0.6502], ["O", "4e", 0.3138, 0.1805, 0.4549], ["O", "4e", 0.3307, 0.6365, 0.7046]], "relaxed_in": "r²SCAN+rVV10", "starting_structure": "a calculated one from the Alexandria database"}, "values": {"band_gap_eV": 3.14, "gap_type": "indirect, but nearly direct", "valence_top_at": "near k = (0.27, 0.37, 0.13)", "conduction_bottom_at": "zone-boundary point k = (0.5, 0, 0)", "least_direct_gap_eV": 3.15, "least_direct_gap_at": "zone-boundary point k = (0.5, 0, 0)", "band_gap_with_spin_orbit_eV": 3.14}, "measured": ["Measured on CrO3 (Ama2): band gap 2.0 eV.", "Measured on CrO3 (Ama2): optical gap 2.0 eV (crystalline).", "Measured on CrO3 (phase not stated): optical gap 2.0 eV (crystalline phase).", "Measured on CrO3 (Ama2): optical gap 2.0 eV."], "ground_state": {"method": "r²SCAN+rVV10", "program": "dft", "energy_above_hull_meV_per_atom": 78, "band_gap_eV": 1.98, "magnetic_order": "none"}, "notes_on_the_results": {"notes": ["Spin–orbit coupling doesn't change the gap in r²SCAN on this structure, and so is taken not to change HSE06's.", "The remaining notes are on the crystal's structure and ground state.", "Another structure of this formula, one from the Materials Project in space group Ama2, lies 36 meV per atom below the crystal."]}, "run_times": {"this_property": ["HSE06 single point with band energies (16 atoms, 50 k-points, bands at 8 k-points): 21 s on 16 vCPUs (AMD EPYC).", "r²SCAN single point (16 atoms, 50 k-points): 8 s on 4 vCPUs (AMD EPYC).", "r²SCAN single point (16 atoms, 160 k-points): 9 s on 16 vCPUs (AMD EPYC).", "r²SCAN single point with band energies, 2 runs (16 atoms, 50 k-points): 6 s (bands at 50 k-points) and 9 s (bands at 110 k-points) on 16 vCPUs (AMD EPYC).", "r²SCAN+SOC single point with band energies (16 atoms, 50 k-points, with a search for the band edges over many further k-points): 14 s on 16 vCPUs (AMD EPYC).", "Together these used 16 vCPU-minutes.", "Of these, the runs added for a study of the band edges with spin–orbit coupling (methods run: r²SCAN, r²SCAN+SOC) used 11 vCPU-minutes.", "A calculation may also rest on runs that weren't added for it."]}}